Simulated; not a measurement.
{"formula": "C6H4Cu2N4S2", "space_group": "P2_1/c", "property": "relaxed structure and formation energy", "method": {"name": "r²SCAN+rVV10", "program": "dft", "known_error": "On molecular and organic crystals with hydrogen in our tests, none with a Hubbard U, it put 14 formation energies 0.1 eV per atom below their measured enthalpies, and made volumes 5% too small, on average. Its competing phases and elements may have used any of our builds. Put on one zero, their energies agreed within 0.13 meV per atom in nine of ten, but about one magnetic run in fifty ended in another state."}, "notes": ["The hull is built from a list of measured and predicted phases of these elements, in the same method. Most of those were relaxed by a learned potential and then loosely by DFT, which in a few left the potential's cell as it was.", "In our tests the cohesive energies of 22 transition metals missed by 0.4 eV per atom on average, and a compound carries its elements' errors in proportion.", "The formation energy leaves out zero-point energy, which matters with so much hydrogen.", "An organic compound can lie far above the hull and still keep, since its bonds change only over high barriers.", "The groups are judged by their atoms' distances, and leave out bonds to metals.", "A label such as C1 counts that element's sites, in the structure's order.", "The formation energy is relative to fcc Cu, graphite, N₂ molecules, H₂ molecules and orthorhombic S₈.", "r²SCAN+rVV10 puts Cu's and Ag's filled d levels too high, so such a compound's gap is typically 0.6 to 1.1 eV too narrow, and can close."], "structure": {"cell": {"a": 5.729, "b": 13.639, "c": 6.394, "beta": 113.13}, "sites": [["Cu", "4e", 0.1814, 0.1785, 0.1295], ["C", "4e", 0.2498, 0.5034, 0.8814], ["C", "4e", 0.3729, 0.5753, 0.0383], ["C", "4e", 0.3979, 0.6705, 0.5586], ["N", "4e", 0.1757, 0.6681, 0.4734], ["N", "4e", 0.3751, 0.0725, 0.3419], ["H", "4e", 0.0464, 0.5064, 0.7845], ["H", "4e", 0.2692, 0.6365, 0.0685], ["S", "4e", 0.29, 0.1734, 0.8188]], "relaxed_in": "r²SCAN+rVV10", "before_relaxation": {"source": "a measured one from the Crystallography Open Database", "space_group": "P2_1/c", "cell": {"a": 5.792, "b": 13.877, "c": 6.548, "beta": 113.95}, "sites": [["Cu", "4e", 0.1856, 0.1825, 0.1375], ["C", "4e", 0.2522, 0.5015, 0.8809], ["C", "4e", 0.3715, 0.5743, 0.0296], ["C", "4e", 0.398, 0.6701, 0.5502], ["N", "4e", 0.178, 0.6688, 0.4687], ["N", "4e", 0.3772, 0.0735, 0.3492], ["H", "4e", 0.0764, 0.505, 0.7989], ["H", "4e", 0.2751, 0.6257, 0.0468], ["S", "4e", 0.2911, 0.1706, 0.8279]]}}, "values": {"formation_energy_eV_per_atom": 0.076, "energy_above_hull_meV_per_atom": 268, "cohesive_energy_eV_per_atom": 4.88, "band_gap_eV": 1.06, "gap_is_direct": false, "least_direct_gap_eV": 1.07, "density_g_per_cm3": 2.34, "volume_Å3_per_atom": 12.76, "magnetic_order": "none", "covalent_groups_of_non_metals_per_formula_unit": {"C4H4N2": 1, "CNS": 2}, "dimensions_of_bonding": 3, "is_polar": false, "nearest_neighbours_Å": {"C–H": 1.08, "C–N": 1.17, "C–S": 1.65, "Cu–N": 1.89}, "neighbours": {"Cu": "2 N at 1.89 and 1.99 Å (115° apart) and 2 S at 2.30 and 2.31 Å [CuN₂S₂ tetrahedron, angles 106 to 115°]", "C1 and C2": "1 H at 1.08 Å, 1 N at 1.34 Å and 1 C at 1.38 Å (N–C–C 121 to 122°)", "C3": "1 N at 1.17 Å and 1 S at 1.65 Å (N–C–S 179°)", "N1": "1 C at 1.17 Å and 1 Cu at 1.89 Å (C–N–Cu 171°)", "N2": "2 C at 1.34 Å (117° apart) and 1 Cu at 1.99 Å", "H1 and H2": "1 C at 1.08 Å", "S": "1 C at 1.65 Å and 2 Cu at 2.30 and 2.31 Å"}, "shortest_distances_of_other_pairs_Å": {"Cu–Cu": 3.75}, "lowest_mixture_of_other_formulas": [{"formula": "C3H6N6", "space_group": "P2_1/c", "share_of_atoms": 0.556, "formation_energy_eV_per_atom": -0.23}, {"formula": "CuS", "space_group": "R-3m", "share_of_atoms": 0.222, "formation_energy_eV_per_atom": -0.291, "structure_is_from": "our own calculations"}, {"formula": "C", "share_of_atoms": 0.222}], "energy_above_that_mixture_meV_per_atom": 268}, "measured": ["Measured at 220 K: a = 5.792 Å, b = 13.877 Å, c = 6.548 Å and β = 113.95° (Blake et al., Journal of the Chemical Society, Dalton Transactions: Inorganic Chemistry, 1998; COD 4344878). The relaxed volume is 4.5% smaller. In the measured cell, the relaxed fractional coordinates put every atom but H within 0.08 Å of its measured place, and every H within 0.22 Å. A measured place of H is often rough, above all where it was found with X-rays, which hardly see H and put it too near the atom that it is bonded to."], "notes_on_the_results": {"notes": ["DFT reaches this structure both by itself and after a learned potential has taken the relaxation's first steps. No distortion of lower symmetry was looked for, except any that an order of spins or orbitals brings, so the crystal may be unstable against one.", "Through its 2 N and 2 S, Cu shares corners with 2 Cu (Cu–S–Cu 108°). That count leaves out C.", "The CuS in the mixture lies 8 meV per atom below a measured form, which is in space group P6_3/mmc (COD 9009723).", "No other structure of this formula was found to lie lower.", "No moments survive from a start with parallel spins.", "The band gap is indirect, from the zone-boundary point k = (0.5, 0, 0) to a point near k = (0.52, 0, −0.3). The least direct gap lies at the zone-boundary point k = (0.5, 0, 0). Here k is in the reciprocal axes of the conventional cell."]}, "run_times": {"relaxation_and_ground_state": ["The learned potential PET-MAD, first guess at the structure, which DFT may not use (36 atoms): 11 s on 4 vCPUs (Intel Xeon).", "r²SCAN+rVV10 single point, 3 runs (36 atoms): from 9 s (24 k-points, spin-polarised) to 17 s (96 k-points) on 16 vCPUs (AMD EPYC), summing to 38 s.", "r²SCAN+rVV10 relaxation, 3 runs (36 atoms): from 11 s (12 k-points, 7 steps) to 26 s (24 k-points, 8 steps) on 16 vCPUs (AMD EPYC), summing to 57 s.", "r²SCAN+rVV10 single point with band energies, 3 runs (36 atoms, 24 k-points): from 9 s (bands at 14 k-points) to 23 s (bands at 94 k-points) on 16 vCPUs (AMD EPYC), summing to 43 s.", "Together these used 38 vCPU-minutes."]}}